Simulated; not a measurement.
{"formula": "NiRh2O4", "space_group": "I4_1md", "property": "a calculation that gave no result", "of": {"calculation": "a search for hops corrected by DFT", "settings": {"ion": "Ni", "by": "interstitial", "directions": 1}}, "method": {"name": "a search for hops corrected by DFT, for the crystal as relaxed in r²SCAN+U (U = 2.4 eV on Ni)", "program": "UPET 0.3.1, and the DFT code"}, "notes": ["The remaining notes are on the crystal's structure and ground state.", "In our tests on oxides of divalent Mn or Ni, the gap in r²SCAN with a U was mostly too narrow, by up to 1.8 eV.", "r²SCAN+U can choose the wrong magnetic order, or give one to a crystal that really has none.", "With a U, an order of the d orbitals can distort a crystal far more than it really does."], "caution": "Some of these results are doubtful; see the notes after them.", "structure": {"cell": {"a": 6.106, "c": 8.269}, "sites": [["Ni", "4a", 0, 0, 0], ["Rh", "8b", 0, 0.2486, 0.6172], ["O", "8b", 0, 0.2196, 0.3685], ["O", "8b", 0, 0.2723, 0.8628]], "relaxed_in": "r²SCAN+U (U = 2.4 eV on Ni)", "starting_structure": "a calculated one from the Materials Project"}, "ground_state": {"method": "r²SCAN+U", "program": "dft", "energy_above_hull_meV_per_atom": 50, "magnetic_order": "antiferromagnetic"}, "notes_on_the_results": {"notes": ["Those differ slightly, which adds to the error of any difference between the runs, and can by itself fail a check.", "No barrier is given for interstitial Ni, since DFT didn't settle the interstitial in 10 steps from the learned potential's structure. The search ran in the learned potential PET-OMat, in a supercell of 56 atoms that repeats every 8.6 Å, with the crystal's lattice held. The interstitial is made by adding Ni²⁺, against a uniform background charge. As the potential relaxes it in this supercell, without DFT, the interstitial can rest in several forms. Form A is a pair of Ni atoms 2.42 Å apart that share one Ni site. Form B, which is 0.32 eV higher, is at (0.00, 0.25, 0.12), with 6 O at 2.04 to 2.24 Å, 6 Rh at 2.98 to 3.01 Å and 2 Ni at 2.23 Å. Form C, which is 0.41 eV higher, is a pair of Ni atoms 2.15 Å apart that share one Ni site. In r²SCAN+U, form A is the lowest, and form B is 0.83 eV higher. Energies are counted from the interstitial's lowest form, and the potential's values, in the same supercell, are in brackets. Those values, all of the potential's other figures below and the lengths of the hops come from structures that the potential relaxed and DFT didn't. The interstitial's hops calculated in r²SCAN+U are one from form A to form B, of 1.35 Å, with its saddle at 0.35 eV (0.34); one from form A to form B, of 1.38 Å, at 0.99 eV (0.34). DFT's steps broke off before they had settled the lowest interstitial, the form that is 0.83 eV higher and the saddle at 0.99 eV, so each of those energies is only the last step's, and is no result. The potential's own energies, on structures that it relaxed and DFT didn't, give 0.34 eV in this supercell. DFT has no energy for the saddle that limits the path, so none of its figures counts as a value. For such a defect a potential can be much farther from DFT than for a simple ion in a salt. In the supercell the potential has 0.34 eV for the saddle that limits its own easiest path, and on the same structures, with no atom moved, a second potential, MACE-MPA-0, has 0.08 eV.", "The remaining notes are on the crystal's structure and ground state.", "The crystal's relaxation began in space group I4_1/amd with 14 atoms in the primitive cell, and didn't keep that symmetry."]}, "run_times": {"this_calculation": ["The learned potential PET-OMat, relaxations and nudged elastic bands for an interstitial's hops, then single points of the smaller cell in MACE-MPA-0 (57 atoms, at least 8 paths, minima and saddles relaxed again with 281 atoms): 9.3 min on 16 vCPUs (AMD EPYC).", "The learned potential PET-OMat, finite-difference Hessian to precondition DFT's steps, 4 runs (57 atoms): 31 to 37 s each on 4 vCPUs (Intel Xeon), summing to 2.2 min.", "r²SCAN+U single point, 42 runs (57 atoms, 1 k-point, spin-polarised, charged cell): 44 s to 3.3 min each on 4 vCPUs (AMD EPYC), summing to 65 min.", "r²SCAN+U single point (57 atoms, 1 k-point, spin-polarised, charged cell): 21 min on 4 vCPUs (AMD EPYC).", "Together these used 8.4 vCPU-hours."]}}